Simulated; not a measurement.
{"formula": "Mn2CoIr", "space_group": "I-4m2", "property": "magnetic ground state among collinear orders", "method": {"name": "r²SCAN", "program": "dft", "known_error": "On metals of V to Ni other than oxides and halides in our tests, it told rightly whether a magnet has a net moment or is an antiferromagnet in 82 of 96, made strong magnets' net moments 14% too large on average, and gave moments to 13 of 22 that have no magnetic order. Its competing phases and elements may have used any of our builds. Put on one zero, their energies agreed within 0.13 meV per atom in nine of ten, but about one magnetic run in fifty ended in another state."}, "notes": ["The moments are spins alone, and a site's is that within a sphere whose radius is about 0.4 of its atom's shortest bond.", "A label such as Mn1 counts that element's sites, in the structure's order.", "The values with spin–orbit coupling rest on a further run, with no atom moved and the spins started along c. All the others leave it out.", "Moments that are too large can reverse the polarisation's sign, as they do in iron.", "r²SCAN puts the magnetic metals Cr, Fe and Co too low in energy beside many of their compounds, so one that has been made can seem unstable, most of all where that element is among its competing phases.", "In our tests r²SCAN made most magnetic metals' net moments too large, a few by over half. A weak moment can be several times too large, and even a large one may not be real.", "r²SCAN's large moments on Mn made several metals' volumes over 5% too large in our tests."], "caution": "Some of these results are doubtful; see the notes after them.", "structure": {"cell": {"a": 3.811, "c": 7.205}, "sites": [["Mn", "2a", 0, 0, 0], ["Mn", "2c", 0, 0.5, 0.25], ["Co", "2b", 0, 0, 0.5], ["Ir", "2d", 0, 0.5, 0.75]], "relaxed_in": "r²SCAN", "starting_structure": "a calculated one from the Alexandria database"}, "values": {"magnetic_order": "ferrimagnetic", "kind_of_order_is_decided_in_this_method": true, "net_moment_μB_per_formula_unit": 2.02, "magnetisation_T": 0.45, "site_moments_μB": {"Mn1": -3.59, "Mn2": 3.5, "Co": 1.89, "Ir": 0.34}, "spin_polarisation_at_fermi_level_percent": -50, "with_spin_orbit": {"sizes_of_spin_moments_μB": {"Mn": 3.53, "Co": 1.88, "Ir": 0.34}, "net_spin_moment_μB_per_formula_unit": 2.0}, "without_it_on_the_same_k_points": {"sizes_of_spin_moments_μB": {"Mn": 3.54, "Co": 1.89, "Ir": 0.34}, "net_spin_moment_μB_per_formula_unit": 2.02}, "list_of_orders": [{"order": "the ground state's order (spins opposed in all of the Mn1–Mn2 pairs at 2.62 Å, none of the Co–Mn2 pairs at 2.62 Å and all of the Co–Mn1 pairs at 2.69 Å)", "energy_meV_per_magnetic_atom": -324}, {"order": "spins opposed in all of the Mn1–Mn2 pairs at 2.62 Å, all of the Co–Mn2 pairs at 2.62 Å and none of the Co–Mn1 pairs at 2.69 Å", "energy_meV_per_magnetic_atom": -249}, {"order": "spins opposed in half of the Mn1–Mn2 pairs at 2.62 Å, half of the Co–Mn2 pairs at 2.62 Å and none of the Co–Mn1 pairs at 2.69 Å (1.4 μB on Co)", "energy_meV_per_magnetic_atom": -205}, {"order": "Co opposed to Mn (spins opposed in none of the Mn1–Mn2 pairs at 2.62 Å, all of the Co–Mn2 pairs at 2.62 Å and all of the Co–Mn1 pairs at 2.69 Å)", "energy_meV_per_magnetic_atom": -22}, {"order": "parallel spins", "energy_meV_per_magnetic_atom": 0}]}, "ground_state": {"method": "r²SCAN", "program": "dft", "energy_above_hull_meV_per_atom": 79}, "notes_on_the_results": {"notes": ["By their coarse meshes of k-points, the list's energies can be several meV off.", "The polarisation is averaged over about 0.1 eV, and is negative since it favours the minority spin.", "Another structure of this formula, one built by analogy with a form of Mn₂RhIr, in space group Fm-3m, lies 21 meV per atom below the crystal.", "Spins are opposed in all of the Mn1–Mn2 pairs at 2.62 Å and in all of the Co–Mn1 pairs at 2.69 Å.", "This is the lowest state found from 19 collinear starts. The list's distances and energies, per Mn or Co atom, are from rougher runs with fewer k-points, on one structure close to the final one. With the two compared states relaxed and with the full k-points, this state lies 281 meV per Mn or Co atom below parallel spins. The list leaves out further states, from −157 up."]}}